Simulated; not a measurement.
{"formula": "ZnMn2Cl6", "space_group": "C2/c", "property": "Bader charges", "method": {"name": "r²SCAN+U+rVV10 (U = 1.7 eV on Mn), with Bader's analysis of the density", "program": "our DFT code", "known_error": "In our tests on over 100 crystals, our DFT code's and VASP's mean charges of an element differed by 0.01 e in the median, and by about 0.3 e at most, in perchlorates, where our DFT code's match a calculation with all the electrons."}, "notes": ["Sites are numbered by element in the order of the structure's list, and are given only where an element's atoms differ by 0.05 e or more.", "A Bader charge is not an oxidation state: in a salt it's usually smaller, and in an alloy it also counts how the atoms share the space.", "Our own script averages the atoms' charges, and gives any maximum of the density on a bond between two like atoms of a non-metal or metalloid to those atoms.", "The remaining notes are on the crystal's structure and ground state.", "In our tests on five chlorides and bromides, the gap in r²SCAN with a U was up to 1.5 eV too narrow.", "r²SCAN+U+rVV10 can choose the wrong magnetic order, or give one to a crystal that really has none."], "caution": "The crystal's structure or ground state is in some doubt; see the notes after the results.", "values": {"mean_charges_e": {"Zn": 1.19, "Mn": 1.45, "Cl": -0.68}, "charges_of_unlike_sites_e": {"Cl1": -0.64, "Cl2": -0.65, "Cl3": -0.76}, "mean_basin_volumes_Å3": {"Zn": 12.5, "Mn": 11.7, "Cl": 28.3}}, "structure": {"cell": {"a": 11.613, "b": 15.383, "c": 5.22, "beta": 118.17}, "sites": [["Zn", "4e", 0, 0.1679, 0.25], ["Mn", "8f", 0.1418, 0.4022, 0.159], ["Cl", "8f", 0.1274, 0.0788, 0.6261], ["Cl", "8f", 0.1285, 0.2467, 0.1199], ["Cl", "8f", 0.114, 0.422, 0.621]], "relaxed_in": "r²SCAN+U+rVV10 (U = 1.7 eV on Mn)", "starting_structure": "a calculated one from the Alexandria database"}, "ground_state": {"method": "r²SCAN+U+rVV10", "program": "our DFT code", "energy_above_hull_meV_per_atom": 48, "magnetic_order": "antiferromagnetic"}, "notes_on_the_results": {"notes": ["The remaining notes are on the crystal's structure and ground state.", "The crystal's relaxation moved far from the starting structure."]}, "run_times": {"this_property": ["Our DFT code, r²SCAN+U+rVV10 single point with Bader charges (36 atoms, 48 k-points, spin-polarised): 2.2 min on 16 vCPUs (Intel Xeon)."]}}